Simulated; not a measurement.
{"formula": "CaSnGe", "space_group": "P3m1", "property": "relaxed structure and formation energy", "method": {"name": "r²SCAN", "program": "dft", "known_error": "On alloys and other crystals with few anions or none in our tests, it missed measured formation enthalpies by 0.05 eV per atom and volumes by 1.5% on average. Its competing phases and elements may have used any of our builds. Put on one zero, their energies agreed within 0.13 meV per atom in nine of ten, but about one magnetic run in fifty ended in another state."}, "notes": ["A learned potential took the relaxation's first steps, and DFT finished it. No distortion of lower symmetry was looked for, except any that an order of spins or orbitals brings, so the crystal may be unstable against one.", "The values with spin–orbit coupling rest on a further run, with no atom moved. All the others leave it out.", "The hull is built from a list of measured and predicted phases of these elements, in the same method. Most of those were relaxed by a learned potential and then loosely by DFT, which in a few left the potential's cell as it was.", "The states at the Fermi level are averaged over about 0.1 eV.", "The formation energy is relative to fcc Ca, grey Sn and diamond Ge.", "Our list of phases has no other structure of this formula, so none was compared.", "r²SCAN puts grey tin, the reference for Sn, about 0.1 eV per atom too far below white tin, the metal (against the real difference in Mehl et al., arXiv:2010.07168). So a metal's formation energy can be about 0.1 eV too high for each Sn atom, as our fit to measured intermetallics also finds, with a wide scatter. That changes its energy above the hull only where elemental Sn is a competing phase."], "structure": {"cell": {"a": 4.228, "c": 5.194}, "sites": [["Ca", "1a", 0, 0, 0], ["Sn", "1b", "1/3", "2/3", 0.4352], ["Ge", "1c", "2/3", "1/3", 0.6665]], "relaxed_in": "r²SCAN", "before_relaxation": {"source": "a calculated one from the Alexandria database", "space_group": "P3m1", "cell": {"a": 4.282, "c": 5.152}, "sites": [["Ca", "1a", 0, 0, 0], ["Sn", "1b", "1/3", "2/3", 0.4317], ["Ge", "1c", "2/3", "1/3", 0.6674]]}}, "values": {"formation_energy_eV_per_atom": -0.514, "energy_above_hull_meV_per_atom": 41, "cohesive_energy_eV_per_atom": 3.59, "band_gap_eV": 0.0, "states_at_fermi_level_per_eV_per_atom": 0.08, "unenhanced_sommerfeld_coefficient_mJ_per_K2_per_mol_of_atoms": 0.18, "density_g_per_cm3": 4.78, "volume_Å3_per_atom": 26.8, "magnetic_order": "none", "formation_energy_with_spin_orbit_eV_per_atom": -0.514, "band_gap_with_spin_orbit_eV": 0.0, "states_at_fermi_level_with_spin_orbit_per_eV_per_atom": 0.08, "dimensions_of_bonding": 3, "is_polar": true, "nearest_neighbours_Å": {"Sn–Ge": 2.72, "Ca–Ge": 2.99}, "neighbours": {"Ca": "3 Ge at 2.99 Å and 3 Sn at 3.33 Å [3 more Sn at 3.82 Å]", "Sn": "3 Ge at 2.72 Å and 3 Ca at 3.33 Å [3 more Ca at 3.82 Å]", "Ge": "3 Sn at 2.72 Å and 3 Ca at 2.99 Å"}, "lowest_mixture_of_other_formulas": [{"formula": "CaGe2", "space_group": "R-3m", "share_of_atoms": 0.5, "formation_energy_eV_per_atom": -0.56, "structure_is_from": "the Materials Project"}, {"formula": "CaSn2", "space_group": "R-3m", "share_of_atoms": 0.5, "formation_energy_eV_per_atom": -0.548, "structure_is_by_analogy": true}], "energy_above_that_mixture_meV_per_atom": 41}, "notes_on_the_results": {"notes": ["No moments survive from a start with parallel spins.", "It has no gap, as the valence and conduction bands overlap, by at least 0.41 eV.", "With spin–orbit coupling it has no gap, as the valence and conduction bands overlap by at least 0.44 eV. Without it there is none, as they overlap by at least 0.41 eV. The two overlaps come from different k-points, so a change in them needn't all be the coupling's."]}, "run_times": {"relaxation_and_ground_state": ["The learned potential PET-MAD, first guess at the structure, which DFT may not use (3 atoms): 10 s on 4 vCPUs (Intel Xeon).", "r²SCAN single point, 3 runs (3 atoms): from 4 s (525 k-points, light settings) to 8 s (135 k-points, spin-polarised) on 4 vCPUs (AMD EPYC), summing to 17 s.", "r²SCAN relaxation, 2 runs (3 atoms): 7 s (288 k-points, 5 steps) and 11 s (525 k-points, 4 steps) on 4 vCPUs (AMD EPYC).", "r²SCAN relaxation (3 atoms, 3,159 k-points, 5 steps): 15 s on 16 vCPUs (AMD EPYC).", "r²SCAN single point with band energies, 4 runs (3 atoms, 486 k-points): from 5 s (bands at 22 k-points) to 23 s (bands at 887 k-points) on 4 vCPUs (AMD EPYC), summing to 46 s.", "r²SCAN single point with density of states (3 atoms, 2,112 k-points): 21 s on 4 vCPUs (AMD EPYC).", "r²SCAN+SOC single point with density of states (3 atoms, 2,112 k-points): 21 s on 16 vCPUs (AMD EPYC).", "r²SCAN+SOC single point with band energies (3 atoms, 2,112 k-points, bands at 11 k-points): 16 s on 16 vCPUs (AMD EPYC).", "Together these used 21 vCPU-minutes."]}}